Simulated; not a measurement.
{"formula": "CaV4O6", "space_group": "Cmcm", "property": "surface energy and work function", "of": {"face": "(0 0 1)", "terminations": ["O, with V at 0.32 Å beneath it as cut", "CaO, with O at 1.45 Å beneath it as cut"]}, "method": {"name": "r²SCAN on a slab", "program": "dft", "known_error": "In our r²SCAN tests on four faces of Fe and Ni, work functions were 0.25 to 1.0 eV too low, and Fe's mean surface energy matched measurement; other magnets' are untested."}, "notes": ["The slab was started in the crystal's magnetic order, and no other was tried at the face.", "The surface stress is rough: in our test on one face of a metal, it went from 0.8 to 1.9 N/m with the mesh and the thickness.", "The moments are sizes, for each element's outermost atoms, however deep those lie. Each is within a sphere whose radius is about 0.4 of its atom's shortest bond, so a change in that bond at the face changes the value by that alone.", "The cut breaks 20.2 Ca–O (2.36 to 2.79 Å) and 6.7 V–O (1.92 Å) bonds per nm², for the two new faces together.", "The slab's two sides differ, so its energy and stress are their means, and any pair of numbers is in the order of the terminations.", "The slab's atoms weren't shaken in DFT, so any distortion that orders the orbitals at the face may have been missed. In our tests with a U on six faces whose ions have a choice of orbitals, shaking lowered two surface energies, by 12 and 23%.", "The slab is bare and stoichiometric. A learned potential (PET-OMat) chose its cut and starting positions, from which r²SCAN relaxed it, with its middle held. A reconstruction may have been missed, and no other thickness was tried.", "The remaining notes are on the crystal's structure and ground state.", "r²SCAN can choose the wrong magnetic order, or give one to a crystal that really has none."], "caution": "Some of these results are doubtful; see the notes after them.", "structure": {"cell": {"a": 3.03, "b": 9.818, "c": 15.266}, "sites": [["Ca", "4c", 0, 0.1572, 0.25], ["V", "8f", 0, 0.0929, 0.6338], ["V", "8f", 0, 0.358, 0.5422], ["O", "4a", 0, 0, 0], ["O", "4c", 0, 0.8333, 0.25], ["O", "8f", 0, 0.2733, 0.0834], ["O", "8f", 0, 0.4562, 0.6551]], "relaxed_in": "r²SCAN", "starting_structure": "a calculated one from the Materials Project", "slab": {"atoms": 44, "thickness_A": 15.3, "surface_cell": {"a": 5.16, "b": 6.06, "gamma": 72.0}}}, "values": {"mean_surface_energy_J_per_m2": 1.62, "work_function_eV": [3.47, 1.49], "mean_tensile_surface_stress_averaged_over_directions_N_per_m": -0.9, "outer_atoms_move_out_from_slab_middle_A": [{"O": 0.01}, {"Ca": -0.25, "O": -0.12}], "moment_within_spheres_of_topmost_atoms_μB": [{"V": 1.67}, {"V": 1.43}], "their_moment_within_spheres_in_the_crystal_μB": [{"V": 1.69}, {"V": 1.69}]}, "ground_state": {"method": "r²SCAN", "program": "dft", "energy_above_hull_meV_per_atom": 4, "magnetic_order": "antiferromagnetic"}, "notes_on_the_results": {"notes": ["In r²SCAN+U (U = 1 eV on V) the crystal has a gap of 0.11 eV. Here it's relaxed and cut without the U, which our slabs keep only for closed shells, or for magnets with a clear gap. The slab's d or f electrons may still have settled in other orbitals than the crystal's, which isn't checked directly.", "The remaining notes are on the crystal's structure and ground state.", "In its magnetic order, a distortion strains the crystal by up to 0.8% and shifts atoms by up to 0.05 Å, which is averaged out in the structure that is given.", "Without a U, the gap in r²SCAN of a compound with moments on an open d shell can be several times too narrow."]}, "run_times": {"this_property": ["The learned potential PET-OMat, first guess at the structure, which DFT may not use (44 atoms): 10 s on 4 vCPUs (AMD EPYC).", "The learned potential PET-OMat, screening and relaxations of candidate slabs, 5 runs: from 11 s (at most 96 atoms) to 5.6 min (at most 200 atoms, 6 faces) on 16 vCPUs, summing to 14 min.", "r²SCAN relaxation in a fixed cell, 3 runs (spin-polarised, cell with vacuum): from 3.5 min (44 atoms, 42 k-points, 6 steps) to 14 min (132 atoms, 18 k-points, 9 steps) on 16 vCPUs (AMD EPYC), summing to 22 min.", "r²SCAN single point, 6 runs (spin-polarised): from 1.7 min (44 atoms, 495 k-points) to 13 min (132 atoms, 36 k-points, cell with vacuum) on 16 vCPUs (AMD EPYC), summing to 29 min.", "r²SCAN single point with band energies (132 atoms, 36 k-points, bands at 14 k-points, spin-polarised, cell with vacuum): 9.0 min on 16 vCPUs (AMD EPYC).", "Together these used 20 vCPU-hours.", "These runs were for 3 cuts of its faces together."]}}